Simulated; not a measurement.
{"material": "amorphous B₀.₇Ca₀.₃O₁.₃₅ on GaN", "family": "amorphous insulators on GaN and silicon carbide", "design": {"channel": "GaN", "host": "B", "guest": "Ca", "share": 0.3, "nitrogen": 0}, "what": "one periodic stack of amorphous B₀.₇Ca₀.₃O₁.₃₅ and GaN(0001), with two interfaces", "formula": "Ca17Ga120B40H18N120O86", "method": "Quenched from the melt with the learned potential PET-MAD, and partly relaxed in r²SCAN with the channel's inner planes held. The barriers use this stack's line-up, HSE06 edges for the channel, and dielectric-dependent PBE0 edges for the vibrating glass. The channel is two mirrored halves, whose backs are capped with hydrogen and face each other across a gap.", "check_against_measurements": {"summary": "Barriers for holes were compared with 18 photoemission values from three groups, mostly of simple oxides on GaN. A change of insulator within one group's values was 0.63 eV off, against 1.03 eV for predicting no change, but among the metal oxides alone it was hardly better than predicting no change. Barriers for electrons failed the same check (1.6 eV off, no better than no change), and oxynitrides, the interface's own dipole and the other properties are unchecked.", "properties": {"barrier for holes": {"bar": "missed, with an error in a change of 0.63 eV, where 0.5 was allowed and predicting no change gives 1.03", "least_change_taken_as_resolved": "0.65 eV"}}, "failed": {"barrier for electrons": "an error in a change of 1.63 eV, against a bar of 0.50 and 1.60 for predicting no change"}}, "known_limit": "Against 12 measured cases on GaN and SiC, ten of this method's conduction edges were within about 0.8 eV, as often high as low. MgO's was about 3 eV too low, and that of an oxide of Al and Ti 1.5 eV too high. So a change in the barrier for electrons between insulators was no better than predicting none.", "caveats": ["By our own rule, a cell is partly crystallised if its cations' strongest Bragg peak is over half a perfect crystal's. Glassy ones have 0.15 to 0.4 of it, and some lie between.", "The hybrid's gaps of these glasses can miss those of real films by about 2 eV either way. Silica's is 9.9 eV against a measured 8.9 (Afanas'ev and Stesmans, 2000), and MgO's barriers on GaN are 2.3 eV for holes and 0.1 for electrons, against a measured 1.2 and 2.8 (Supardan and colleagues, 2019)."], "quench_ps": 14.1, "partly_crystallised": false, "strongest_bragg_peak_of_the_cations": 0.158, "barriers_ev": {"electrons": 3.681, "holes": 1.454}, "r2scan_gap_at_one_k_point_ev": 1.443, "largest_force_left_ev_angstrom": 0.162, "structure_from_learned_potential": {"lattice_angstrom": [[9.567, 5.524, 0.0], [-9.567, 5.524, 0.0], [0.0, 0.0, 50.23]], "sites_fractional": [["Ga", 0.9997, 0.4962, 0.5583], ["Ga", 0.1768, 0.8368, 0.559], ["Ga", 0.9938, 0.9953, 0.557], ["Ga", 0.1673, 0.3355, 0.5515], ["Ga", 0.3364, 0.6683, 0.558], ["Ga", 0.3374, 0.1709, 0.5578], ["Ga", 0.5041, 0.5085, 0.5616], ["Ga", 0.6619, 0.8323, 0.5587], ["Ga", 0.5018, 0.0037, 0.5575], ["Ga", 0.668, 0.336, 0.5618], ["Ga", 0.837, 0.6712, 0.5578], ["Ga", 0.8345, 0.1688, 0.5589], ["N", 0.1663, 0.6645, 0.5463], ["N", 0.3352, 0.0057, 0.5452], ["N", 0.1647, 0.1653, 0.5464], ["N", 0.3362, 0.4997, 0.5451], ["N", 0.4976, 0.8362, 0.5445], ["N", 0.5021, 0.3403, 0.5473], ["N", 0.669, 0.6683, 0.5455], ["N", 0.8294, 0.0007, 0.5459], ["N", 0.6692, 0.1708, 0.5463], ["N", 0.8354, 0.5018, 0.5467], ["N", 0.0087, 0.8355, 0.5457], ["N", 0.9996, 0.3315, 0.5441], ["Ga", 0.1666, 0.6663, 0.5072], ["Ga", 0.3335, 0.0003, 0.5066], ["Ga", 0.1666, 0.1649, 0.5062], ["Ga", 0.3363, 0.5019, 0.5062], ["Ga", 0.5001, 0.8341, 0.5065], ["Ga", 0.5016, 0.3356, 0.5079], ["Ga", 0.6667, 0.6667, 0.5071], ["Ga", 0.8316, 0.9998, 0.507], ["Ga", 0.6668, 0.1677, 0.5074], ["Ga", 0.8329, 0.4998, 0.5075], ["Ga", 0.0014, 0.8327, 0.5068], ["Ga", 0.9981, 0.3329, 0.5056], ["N", 0.0, 0.5, 0.4941], ["N", 0.1667, 0.8333, 0.4941], ["N", 0.0, 0.0, 0.4941], ["N", 0.1667, 0.3333, 0.4941], ["N", 0.3333, 0.6667, 0.4941], ["N", 0.3333, 0.1667, 0.4941], ["N", 0.5, 0.5, 0.4941], ["N", 0.6667, 0.8333, 0.4941], ["N", 0.5, 0.0, 0.4941], ["N", 0.6667, 0.3333, 0.4941], ["N", 0.8333, 0.6667, 0.4941], ["N", 0.8333, 0.1667, 0.4941], ["Ga", 0.0, 0.5, 0.4552], ["Ga", 0.1667, 0.8333, 0.4552], ["Ga", 0.0, 0.0, 0.4552], ["Ga", 0.1667, 0.3333, 0.4552], ["Ga", 0.3333, 0.6667, 0.4552], ["Ga", 0.3333, 0.1667, 0.4552], ["Ga", 0.5, 0.5, 0.4552], ["Ga", 0.6667, 0.8333, 0.4552], ["Ga", 0.5, 0.0, 0.4552], ["Ga", 0.6667, 0.3333, 0.4552], ["Ga", 0.8333, 0.6667, 0.4552], ["Ga", 0.8333, 0.1667, 0.4552], ["N", 0.1667, 0.6667, 0.4424], ["N", 0.3333, 1.0, 0.4424], ["N", 0.1667, 0.1667, 0.4424], ["N", 0.3333, 0.5, 0.4424], ["N", 0.5, 0.8333, 0.4424], ["N", 0.5, 0.3333, 0.4424], ["N", 0.6667, 0.6667, 0.4424], ["N", 0.8333, 1.0, 0.4424], ["N", 0.6667, 0.1667, 0.4424], ["N", 0.8333, 0.5, 0.4424], ["N", 0.0, 0.8333, 0.4424], ["N", 1.0, 0.3333, 0.4424], ["Ga", 0.1667, 0.6667, 0.4035], ["Ga", 0.3333, 1.0, 0.4035], ["Ga", 0.1667, 0.1667, 0.4035], ["Ga", 0.3333, 0.5, 0.4035], ["Ga", 0.5, 0.8333, 0.4035], ["Ga", 0.5, 0.3333, 0.4035], ["Ga", 0.6667, 0.6667, 0.4035], ["Ga", 0.8333, 1.0, 0.4035], ["Ga", 0.6667, 0.1667, 0.4035], ["Ga", 0.8333, 0.5, 0.4035], ["Ga", 0.0, 0.8333, 0.4035], ["Ga", 1.0, 0.3333, 0.4035], ["N", 0.0, 0.5, 0.3907], ["N", 0.1667, 0.8333, 0.3907], ["N", 0.0, 0.0, 0.3907], ["N", 0.1667, 0.3333, 0.3907], ["N", 0.3333, 0.6667, 0.3907], ["N", 0.3333, 0.1667, 0.3907], ["N", 0.5, 0.5, 0.3907], ["N", 0.6667, 0.8333, 0.3907], ["N", 0.5, 0.0, 0.3907], ["N", 0.6667, 0.3333, 0.3907], ["N", 0.8333, 0.6667, 0.3907], ["N", 0.8333, 0.1667, 0.3907], ["Ga", 0.0, 0.5, 0.3518], ["Ga", 0.1667, 0.8333, 0.3518], ["Ga", 0.0, 0.0, 0.3518], ["Ga", 0.1667, 0.3333, 0.3518], ["Ga", 0.3333, 0.6667, 0.3518], ["Ga", 0.3333, 0.1667, 0.3518], ["Ga", 0.5, 0.5, 0.3518], ["Ga", 0.6667, 0.8333, 0.3518], ["Ga", 0.5, 0.0, 0.3518], ["Ga", 0.6667, 0.3333, 0.3518], ["Ga", 0.8333, 0.6667, 0.3518], ["Ga", 0.8333, 0.1667, 0.3518], ["N", 0.1667, 0.6667, 0.339], ["N", 0.3333, 1.0, 0.339], ["N", 0.1667, 0.1667, 0.339], ["N", 0.3333, 0.5, 0.339], ["N", 0.5, 0.8333, 0.339], ["N", 0.5, 0.3333, 0.339], ["N", 0.6667, 0.6667, 0.339], ["N", 0.8333, 1.0, 0.339], ["N", 0.6667, 0.1667, 0.339], ["N", 0.8333, 0.5, 0.339], ["N", 0.0, 0.8333, 0.339], ["N", 1.0, 0.3333, 0.339], ["H", 0.3333, 1.0, 0.3187], ["H", 0.1667, 0.1667, 0.3187], ["H", 0.3333, 0.5, 0.3187], ["H", 0.5, 0.8333, 0.3187], ["H", 0.6667, 0.6667, 0.3187], ["H", 0.6667, 0.1667, 0.3187], ["H", 0.8333, 0.5, 0.3187], ["H", 0.0, 0.8333, 0.3187], ["H", 1.0, 0.3333, 0.3187], ["Ga", 0.9984, 0.5003, 0.0018], ["Ga", 0.165, 0.8335, 0.9996], ["Ga", 0.0001, 0.994, 0.0006], ["Ga", 0.16, 0.3314, 0.0015], ["Ga", 0.3369, 0.6685, 0.0013], ["Ga", 0.3317, 0.162, 0.9999], ["Ga", 0.4901, 0.4939, 0.0022], ["Ga", 0.6746, 0.8375, 0.0003], ["Ga", 0.4975, 0.9902, 0.9989], ["Ga", 0.668, 0.3263, 0.0002], ["Ga", 0.8341, 0.6587, 0.9988], ["Ga", 0.8309, 0.1592, 0.0024], ["N", 0.1687, 0.6685, 0.0124], ["N", 0.3347, 0.9985, 0.0123], ["N", 0.1676, 0.1666, 0.0122], ["N", 0.3285, 0.4979, 0.0137], ["N", 0.5058, 0.8322, 0.0138], ["N", 0.5004, 0.3313, 0.0119], ["N", 0.664, 0.6608, 0.0103], ["N", 0.8395, 0.9978, 0.0149], ["N", 0.6613, 0.1574, 0.013], ["N", 0.8284, 0.4937, 0.0138], ["N", 0.9959, 0.8252, 0.0132], ["N", 0.9956, 0.3319, 0.0136], ["Ga", 0.1672, 0.6676, 0.0516], ["Ga", 0.334, 0.9996, 0.0514], ["Ga", 0.1667, 0.1663, 0.0515], ["Ga", 0.3326, 0.5001, 0.0524], ["Ga", 0.5015, 0.8342, 0.052], ["Ga", 0.5005, 0.3327, 0.0516], ["Ga", 0.6674, 0.6668, 0.051], ["Ga", 0.8344, 0.9996, 0.0526], ["Ga", 0.6654, 0.1649, 0.0517], ["Ga", 0.8324, 0.4994, 0.052], ["Ga", 0.9994, 0.832, 0.0517], ["Ga", 0.9992, 0.3332, 0.0522], ["N", 0.0, 0.5, 0.0644], ["N", 0.1667, 0.8333, 0.0644], ["N", 0.0, 0.0, 0.0644], ["N", 0.1667, 0.3333, 0.0644], ["N", 0.3333, 0.6667, 0.0644], ["N", 0.3333, 0.1667, 0.0644], ["N", 0.5, 0.5, 0.0644], ["N", 0.6667, 0.8333, 0.0644], ["N", 0.5, 0.0, 0.0644], ["N", 0.6667, 0.3333, 0.0644], ["N", 0.8333, 0.6667, 0.0644], ["N", 0.8333, 0.1667, 0.0644], ["Ga", 0.0, 0.5, 0.1034], ["Ga", 0.1667, 0.8333, 0.1034], ["Ga", 0.0, 0.0, 0.1034], ["Ga", 0.1667, 0.3333, 0.1034], ["Ga", 0.3333, 0.6667, 0.1034], ["Ga", 0.3333, 0.1667, 0.1034], ["Ga", 0.5, 0.5, 0.1034], ["Ga", 0.6667, 0.8333, 0.1034], ["Ga", 0.5, 0.0, 0.1034], ["Ga", 0.6667, 0.3333, 0.1034], ["Ga", 0.8333, 0.6667, 0.1034], ["Ga", 0.8333, 0.1667, 0.1034], ["N", 0.1667, 0.6667, 0.1162], ["N", 0.3333, 1.0, 0.1162], ["N", 0.1667, 0.1667, 0.1162], ["N", 0.3333, 0.5, 0.1162], ["N", 0.5, 0.8333, 0.1162], ["N", 0.5, 0.3333, 0.1162], ["N", 0.6667, 0.6667, 0.1162], ["N", 0.8333, 1.0, 0.1162], ["N", 0.6667, 0.1667, 0.1162], ["N", 0.8333, 0.5, 0.1162], ["N", 0.0, 0.8333, 0.1162], ["N", 1.0, 0.3333, 0.1162], ["Ga", 0.1667, 0.6667, 0.1551], ["Ga", 0.3333, 1.0, 0.1551], ["Ga", 0.1667, 0.1667, 0.1551], ["Ga", 0.3333, 0.5, 0.1551], ["Ga", 0.5, 0.8333, 0.1551], ["Ga", 0.5, 0.3333, 0.1551], ["Ga", 0.6667, 0.6667, 0.1551], ["Ga", 0.8333, 1.0, 0.1551], ["Ga", 0.6667, 0.1667, 0.1551], ["Ga", 0.8333, 0.5, 0.1551], ["Ga", 0.0, 0.8333, 0.1551], ["Ga", 1.0, 0.3333, 0.1551], ["N", 0.0, 0.5, 0.1679], ["N", 0.1667, 0.8333, 0.1679], ["N", 0.0, 0.0, 0.1679], ["N", 0.1667, 0.3333, 0.1679], ["N", 0.3333, 0.6667, 0.1679], ["N", 0.3333, 0.1667, 0.1679], ["N", 0.5, 0.5, 0.1679], ["N", 0.6667, 0.8333, 0.1679], ["N", 0.5, 0.0, 0.1679], ["N", 0.6667, 0.3333, 0.1679], ["N", 0.8333, 0.6667, 0.1679], ["N", 0.8333, 0.1667, 0.1679], ["Ga", 0.0, 0.5, 0.2068], ["Ga", 0.1667, 0.8333, 0.2068], ["Ga", 0.0, 0.0, 0.2068], ["Ga", 0.1667, 0.3333, 0.2068], ["Ga", 0.3333, 0.6667, 0.2068], ["Ga", 0.3333, 0.1667, 0.2068], ["Ga", 0.5, 0.5, 0.2068], ["Ga", 0.6667, 0.8333, 0.2068], ["Ga", 0.5, 0.0, 0.2068], ["Ga", 0.6667, 0.3333, 0.2068], ["Ga", 0.8333, 0.6667, 0.2068], ["Ga", 0.8333, 0.1667, 0.2068], ["N", 0.1667, 0.6667, 0.2196], ["N", 0.3333, 1.0, 0.2196], ["N", 0.1667, 0.1667, 0.2196], ["N", 0.3333, 0.5, 0.2196], ["N", 0.5, 0.8333, 0.2196], ["N", 0.5, 0.3333, 0.2196], ["N", 0.6667, 0.6667, 0.2196], ["N", 0.8333, 1.0, 0.2196], ["N", 0.6667, 0.1667, 0.2196], ["N", 0.8333, 0.5, 0.2196], ["N", 0.0, 0.8333, 0.2196], ["N", 1.0, 0.3333, 0.2196], ["H", 0.3333, 1.0, 0.2399], ["H", 0.1667, 0.1667, 0.2399], ["H", 0.3333, 0.5, 0.2399], ["H", 0.5, 0.8333, 0.2399], ["H", 0.6667, 0.6667, 0.2399], ["H", 0.6667, 0.1667, 0.2399], ["H", 0.8333, 0.5, 0.2399], ["H", 0.0, 0.8333, 0.2399], ["H", 1.0, 0.3333, 0.2399], ["B", 0.8028, 0.0118, 0.9531], ["O", 0.9773, 0.2426, 0.846], ["O", 0.1705, 0.8727, 0.9637], ["O", 0.0716, 0.1013, 0.8594], ["Ca", 0.109, 0.793, 0.7457], ["B", 0.9299, 0.8365, 0.6044], ["O", 0.313, 0.1542, 0.8573], ["O", 0.8009, 0.2138, 0.9], ["B", 0.326, 0.209, 0.8], ["O", 0.8472, 0.6302, 0.9625], ["B", 0.065, 0.1948, 0.8417], ["O", 0.6829, 0.4563, 0.7457], ["B", 0.1694, 0.045, 0.857], ["O", 0.7905, 0.6123, 0.8993], ["O", 0.4525, 0.2003, 0.6816], ["O", 0.428, 0.2848, 0.8184], ["Ca", 0.3977, 0.7485, 0.8619], ["O", 0.1932, 0.5578, 0.6648], ["O", 0.011, 0.4551, 0.5937], ["O", 0.0261, 0.9829, 0.9648], ["B", 0.9252, 0.3322, 0.6079], ["Ca", 0.4743, 0.4326, 0.7531], ["B", 0.8209, 0.8289, 0.7365], ["B", 0.839, 0.5131, 0.9004], ["Ca", 0.6456, 0.9195, 0.6926], ["O", 0.2624, 0.6284, 0.7103], ["O", 0.1745, 0.2506, 0.62], ["O", 0.9265, 0.8903, 0.8963], ["O", 0.5529, 0.3754, 0.941], ["O", 0.4755, 0.6635, 0.6904], ["O", 0.3627, 0.182, 0.9624], ["O", 0.4707, 0.934, 0.9626], ["O", 0.1157, 0.8335, 0.7927], ["O", 0.5658, 0.5663, 0.8901], ["O", 0.7581, 0.6379, 0.6641], ["B", 0.3633, 0.8981, 0.6052], ["O", 0.6599, 0.3329, 0.6559], ["O", 0.6193, 0.8631, 0.8875], ["B", 0.6195, 0.2951, 0.9419], ["O", 0.8401, 0.1355, 0.9668], ["Ca", 0.3651, 0.0046, 0.927], ["O", 0.156, 0.2297, 0.8201], ["O", 0.2298, 0.8367, 0.5947], ["O", 0.1081, 0.684, 0.6889], ["O", 0.8124, 0.8873, 0.6683], ["O", 0.0787, 0.6141, 0.7791], ["B", 0.527, 0.8631, 0.9052], ["O", 0.8206, 0.1679, 0.6926], ["O", 0.4744, 0.607, 0.7814], ["Ca", 0.673, 0.5088, 0.6231], ["Ca", 0.2524, 0.5846, 0.7597], ["B", 0.5323, 0.3118, 0.6626], ["O", 0.1258, 0.9475, 0.8335], ["O", 0.904, 0.332, 0.6341], ["O", 0.4212, 0.8868, 0.8986], ["O", 0.1644, 0.4119, 0.7922], ["O", 0.8779, 0.4928, 0.7152], ["B", 0.8959, 0.5472, 0.9525], ["O", 0.3808, 0.6828, 0.9659], ["O", 0.5061, 0.9648, 0.7181], ["Ca", 0.9498, 0.0671, 0.6358], ["O", 0.3366, 0.824, 0.7544], ["B", 0.6973, 0.5971, 0.8786], ["O", 0.9946, 0.6332, 0.8216], ["O", 0.2688, 0.0706, 0.7956], ["O", 0.9959, 0.6557, 0.6388], ["Ca", 0.3719, 0.5066, 0.6576], ["O", 0.0449, 0.2054, 0.6726], ["B", 0.4331, 0.3183, 0.9547], ["B", 0.4575, 0.8083, 0.9536], ["B", 0.4964, 0.6801, 0.6028], ["O", 0.7321, 0.6316, 0.854], ["O", 0.1271, 0.4878, 0.9037], ["B", 0.0281, 0.7854, 0.6451], ["O", 0.5099, 0.5514, 0.5977], ["O", 0.6095, 0.955, 0.6463], ["O", 0.6029, 0.21, 0.9203], ["B", 0.3873, 0.2766, 0.8446], ["Ca", 0.0408, 0.4555, 0.8239], ["O", 0.8582, 0.199, 0.5954], ["B", 0.1702, 0.9515, 0.8081], ["Ca", 0.6586, 0.1712, 0.6261], ["O", 0.3259, 0.1771, 0.5954], ["O", 0.6799, 0.289, 0.9647], ["O", 0.11, 0.8699, 0.6654], ["O", 0.9806, 0.5076, 0.9657], ["Ca", 0.7301, 0.776, 0.922], ["O", 0.6711, 0.3414, 0.5972], ["O", 0.8602, 0.4831, 0.928], ["Ca", 0.1692, 0.6261, 0.6226], ["B", 0.2674, 0.4013, 0.9509], ["B", 0.2445, 0.4746, 0.9031], ["O", 0.7281, 0.8789, 0.9653], ["O", 0.388, 0.4113, 0.9639], ["B", 0.0999, 0.9333, 0.9524], ["B", 0.1989, 0.3166, 0.7978], ["B", 0.2528, 0.2165, 0.6085], ["O", 0.4812, 0.0053, 0.5941], ["O", 0.2077, 0.9103, 0.7091], ["B", 0.0892, 0.5545, 0.8826], ["O", 0.4732, 0.7323, 0.8228], ["O", 0.8564, 0.705, 0.5943], ["B", 0.7848, 0.762, 0.6667], ["B", 0.193, 0.625, 0.6871], ["O", 0.1282, 0.9543, 0.9251], ["O", 0.2752, 0.4134, 0.9239], ["O", 0.1657, 0.5979, 0.8605], ["B", 0.7803, 0.4748, 0.7304], ["O", 0.474, 0.3798, 0.6515], ["Ca", 0.8929, 0.4736, 0.6694], ["O", 0.1512, 0.9546, 0.8798], ["O", 0.3841, 0.2273, 0.728], ["B", 0.717, 0.2664, 0.9008], ["O", 0.1507, 0.3618, 0.9648], ["O", 0.3557, 0.6498, 0.5932], ["O", 0.3361, 0.5194, 0.8822], ["O", 0.9099, 0.799, 0.7451], ["O", 0.6165, 0.8056, 0.5933], ["O", 0.8368, 0.0195, 0.9277], ["O", 0.9803, 0.8616, 0.63], ["B", 0.4813, 0.6712, 0.8024], ["B", 0.4448, 0.4903, 0.8768], ["O", 0.739, 0.3839, 0.8877], ["B", 0.1486, 0.8289, 0.6886], ["O", 0.5232, 0.8053, 0.9304], ["B", 0.3814, 0.6062, 0.71], ["B", 0.9367, 0.1908, 0.684], ["O", 0.732, 0.859, 0.7283], ["B", 0.0578, 0.687, 0.7983], ["Ca", 0.8526, 0.0543, 0.8829], ["Ca", 0.9414, 0.3172, 0.9367], ["B", 0.5032, 0.8408, 0.6362], ["Ca", 0.9621, 0.7371, 0.8566], ["B", 0.06, 0.9345, 0.9005], ["O", 0.3768, 0.8434, 0.6292], ["O", 0.2912, 0.2889, 0.783], ["O", 0.4266, 0.4008, 0.8573], ["O", 0.9599, 0.9613, 0.5928], ["O", 0.9792, 0.5761, 0.8865], ["O", 0.3759, 0.5257, 0.7304], ["B", 0.4184, 0.8958, 0.7356], ["O", 0.4913, 0.708, 0.6323], ["B", 0.4098, 0.2024, 0.7053]]}, "structure_after_r2scan": {"lattice_angstrom": [[9.567, 5.524, 0.0], [-9.567, 5.524, 0.0], [0.0, 0.0, 50.23]], "sites_fractional": [["Ga", 0.9987, 0.4943, 0.5588], ["Ga", 0.1721, 0.8332, 0.5588], ["Ga", 0.9946, 0.9926, 0.5583], ["Ga", 0.1663, 0.3329, 0.5543], ["Ga", 0.3345, 0.6671, 0.5582], ["Ga", 0.3379, 0.1694, 0.5578], ["Ga", 0.5033, 0.5104, 0.5627], ["Ga", 0.6617, 0.8315, 0.5584], ["Ga", 0.4973, 0.9978, 0.5581], ["Ga", 0.6671, 0.3342, 0.561], ["Ga", 0.8359, 0.6697, 0.5576], ["Ga", 0.8332, 0.1662, 0.5582], ["N", 0.1646, 0.6623, 0.5462], ["N", 0.333, 0.003, 0.5453], ["N", 0.1642, 0.1632, 0.5467], ["N", 0.3341, 0.4976, 0.5459], ["N", 0.4966, 0.8342, 0.5442], ["N", 0.5014, 0.3406, 0.5474], ["N", 0.668, 0.6672, 0.5456], ["N", 0.8316, 0.9989, 0.5461], ["N", 0.6657, 0.1659, 0.5464], ["N", 0.8353, 0.5005, 0.5465], ["N", 0.0066, 0.834, 0.5454], ["N", 0.9999, 0.3302, 0.5446], ["Ga", 0.1664, 0.666, 0.5073], ["Ga", 0.3333, 0.0, 0.5068], ["Ga", 0.1662, 0.1651, 0.5068], ["Ga", 0.3356, 0.501, 0.5069], ["Ga", 0.4998, 0.8339, 0.5065], ["Ga", 0.5014, 0.3361, 0.5081], ["Ga", 0.6663, 0.6663, 0.5073], ["Ga", 0.8323, 0.9995, 0.5072], ["Ga", 0.6659, 0.1667, 0.5075], ["Ga", 0.8333, 0.4999, 0.5076], ["Ga", 0.0011, 0.8329, 0.5069], ["Ga", 0.9991, 0.3331, 0.506], ["N", 0.0, 0.5, 0.4941], ["N", 0.1667, 0.8333, 0.4941], ["N", 0.0, 0.0, 0.4941], ["N", 0.1667, 0.3333, 0.4941], ["N", 0.3333, 0.6667, 0.4941], ["N", 0.3333, 0.1667, 0.4941], ["N", 0.5, 0.5, 0.4941], ["N", 0.6667, 0.8333, 0.4941], ["N", 0.5, 0.0, 0.4941], ["N", 0.6667, 0.3333, 0.4941], ["N", 0.8333, 0.6667, 0.4941], ["N", 0.8333, 0.1667, 0.4941], ["Ga", 0.0, 0.5, 0.4552], ["Ga", 0.1667, 0.8333, 0.4552], ["Ga", 0.0, 0.0, 0.4552], ["Ga", 0.1667, 0.3333, 0.4552], ["Ga", 0.3333, 0.6667, 0.4552], ["Ga", 0.3333, 0.1667, 0.4552], ["Ga", 0.5, 0.5, 0.4552], ["Ga", 0.6667, 0.8333, 0.4552], ["Ga", 0.5, 0.0, 0.4552], ["Ga", 0.6667, 0.3333, 0.4552], ["Ga", 0.8333, 0.6667, 0.4552], ["Ga", 0.8333, 0.1667, 0.4552], ["N", 0.1667, 0.6667, 0.4424], ["N", 0.3333, 1.0, 0.4424], ["N", 0.1667, 0.1667, 0.4424], ["N", 0.3333, 0.5, 0.4424], ["N", 0.5, 0.8333, 0.4424], ["N", 0.5, 0.3333, 0.4424], ["N", 0.6667, 0.6667, 0.4424], ["N", 0.8333, 1.0, 0.4424], ["N", 0.6667, 0.1667, 0.4424], ["N", 0.8333, 0.5, 0.4424], ["N", 0.0, 0.8333, 0.4424], ["N", 1.0, 0.3333, 0.4424], ["Ga", 0.1667, 0.6667, 0.4035], ["Ga", 0.3333, 1.0, 0.4035], ["Ga", 0.1667, 0.1667, 0.4035], ["Ga", 0.3333, 0.5, 0.4035], ["Ga", 0.5, 0.8333, 0.4035], ["Ga", 0.5, 0.3333, 0.4035], ["Ga", 0.6667, 0.6667, 0.4035], ["Ga", 0.8333, 1.0, 0.4035], ["Ga", 0.6667, 0.1667, 0.4035], ["Ga", 0.8333, 0.5, 0.4035], ["Ga", 0.0, 0.8333, 0.4035], ["Ga", 1.0, 0.3333, 0.4035], ["N", 0.0, 0.5, 0.3907], ["N", 0.1667, 0.8333, 0.3907], ["N", 0.0, 0.0, 0.3907], ["N", 0.1667, 0.3333, 0.3907], ["N", 0.3333, 0.6667, 0.3907], ["N", 0.3333, 0.1667, 0.3907], ["N", 0.5, 0.5, 0.3907], ["N", 0.6667, 0.8333, 0.3907], ["N", 0.5, 0.0, 0.3907], ["N", 0.6667, 0.3333, 0.3907], ["N", 0.8333, 0.6667, 0.3907], ["N", 0.8333, 0.1667, 0.3907], ["Ga", 0.0, 0.5, 0.3518], ["Ga", 0.1667, 0.8333, 0.3518], ["Ga", 0.0, 0.0, 0.3518], ["Ga", 0.1667, 0.3333, 0.3518], ["Ga", 0.3333, 0.6667, 0.3518], ["Ga", 0.3333, 0.1667, 0.3518], ["Ga", 0.5, 0.5, 0.3518], ["Ga", 0.6667, 0.8333, 0.3518], ["Ga", 0.5, 0.0, 0.3518], ["Ga", 0.6667, 0.3333, 0.3518], ["Ga", 0.8333, 0.6667, 0.3518], ["Ga", 0.8333, 0.1667, 0.3518], ["N", 0.1667, 0.6667, 0.339], ["N", 0.3333, 1.0, 0.339], ["N", 0.1667, 0.1667, 0.339], ["N", 0.3333, 0.5, 0.339], ["N", 0.5, 0.8333, 0.339], ["N", 0.5, 0.3333, 0.339], ["N", 0.6667, 0.6667, 0.339], ["N", 0.8333, 1.0, 0.339], ["N", 0.6667, 0.1667, 0.339], ["N", 0.8333, 0.5, 0.339], ["N", 0.0, 0.8333, 0.339], ["N", 1.0, 0.3333, 0.339], ["H", 0.3333, 1.0, 0.3187], ["H", 0.1667, 0.1667, 0.3187], ["H", 0.3333, 0.5, 0.3187], ["H", 0.5, 0.8333, 0.3187], ["H", 0.6667, 0.6667, 0.3187], ["H", 0.6667, 0.1667, 0.3187], ["H", 0.8333, 0.5, 0.3187], ["H", 0.0, 0.8333, 0.3187], ["H", 1.0, 0.3333, 0.3187], ["Ga", 0.9997, 0.5035, 0.0016], ["Ga", 0.1662, 0.8371, 0.9996], ["Ga", 0.0009, 0.9964, 0.0005], ["Ga", 0.1621, 0.3354, 0.001], ["Ga", 0.3379, 0.6718, 0.0009], ["Ga", 0.3327, 0.1662, 0.9994], ["Ga", 0.4922, 0.4989, 0.0018], ["Ga", 0.6758, 0.8419, 0.9994], ["Ga", 0.4974, 0.9929, 0.9985], ["Ga", 0.6693, 0.3294, 0.0001], ["Ga", 0.8359, 0.6622, 0.9988], ["Ga", 0.8326, 0.1627, 0.0016], ["N", 0.1701, 0.6719, 0.0123], ["N", 0.3359, 0.0028, 0.0121], ["N", 0.1683, 0.1696, 0.012], ["N", 0.3301, 0.5014, 0.0137], ["N", 0.507, 0.8354, 0.0135], ["N", 0.5014, 0.3349, 0.0117], ["N", 0.6662, 0.6657, 0.0101], ["N", 0.8402, 0.001, 0.0145], ["N", 0.6626, 0.1598, 0.0126], ["N", 0.8296, 0.4965, 0.0138], ["N", 0.9975, 0.8283, 0.0135], ["N", 0.9972, 0.3348, 0.0133], ["Ga", 0.1674, 0.6681, 0.0515], ["Ga", 0.3342, 0.0003, 0.0512], ["Ga", 0.1667, 0.1668, 0.0513], ["Ga", 0.3326, 0.5005, 0.0523], ["Ga", 0.5017, 0.8345, 0.0517], ["Ga", 0.5005, 0.3331, 0.0514], ["Ga", 0.6676, 0.6675, 0.0509], ["Ga", 0.8344, 1.0, 0.0523], ["Ga", 0.6655, 0.1649, 0.0514], ["Ga", 0.8325, 0.4997, 0.052], ["Ga", 0.9996, 0.8324, 0.0517], ["Ga", 0.9993, 0.3334, 0.052], ["N", 0.0, 0.5, 0.0644], ["N", 0.1667, 0.8333, 0.0644], ["N", 0.0, 0.0, 0.0644], ["N", 0.1667, 0.3333, 0.0644], ["N", 0.3333, 0.6667, 0.0644], ["N", 0.3333, 0.1667, 0.0644], ["N", 0.5, 0.5, 0.0644], ["N", 0.6667, 0.8333, 0.0644], ["N", 0.5, 0.0, 0.0644], ["N", 0.6667, 0.3333, 0.0644], ["N", 0.8333, 0.6667, 0.0644], ["N", 0.8333, 0.1667, 0.0644], ["Ga", 0.0, 0.5, 0.1034], ["Ga", 0.1667, 0.8333, 0.1034], ["Ga", 0.0, 0.0, 0.1034], ["Ga", 0.1667, 0.3333, 0.1034], ["Ga", 0.3333, 0.6667, 0.1034], ["Ga", 0.3333, 0.1667, 0.1034], ["Ga", 0.5, 0.5, 0.1034], ["Ga", 0.6667, 0.8333, 0.1034], ["Ga", 0.5, 0.0, 0.1034], ["Ga", 0.6667, 0.3333, 0.1034], ["Ga", 0.8333, 0.6667, 0.1034], ["Ga", 0.8333, 0.1667, 0.1034], ["N", 0.1667, 0.6667, 0.1162], ["N", 0.3333, 1.0, 0.1162], ["N", 0.1667, 0.1667, 0.1162], ["N", 0.3333, 0.5, 0.1162], ["N", 0.5, 0.8333, 0.1162], ["N", 0.5, 0.3333, 0.1162], ["N", 0.6667, 0.6667, 0.1162], ["N", 0.8333, 1.0, 0.1162], ["N", 0.6667, 0.1667, 0.1162], ["N", 0.8333, 0.5, 0.1162], ["N", 0.0, 0.8333, 0.1162], ["N", 1.0, 0.3333, 0.1162], ["Ga", 0.1667, 0.6667, 0.1551], ["Ga", 0.3333, 1.0, 0.1551], ["Ga", 0.1667, 0.1667, 0.1551], ["Ga", 0.3333, 0.5, 0.1551], ["Ga", 0.5, 0.8333, 0.1551], ["Ga", 0.5, 0.3333, 0.1551], ["Ga", 0.6667, 0.6667, 0.1551], ["Ga", 0.8333, 1.0, 0.1551], ["Ga", 0.6667, 0.1667, 0.1551], ["Ga", 0.8333, 0.5, 0.1551], ["Ga", 0.0, 0.8333, 0.1551], ["Ga", 1.0, 0.3333, 0.1551], ["N", 0.0, 0.5, 0.1679], ["N", 0.1667, 0.8333, 0.1679], ["N", 0.0, 0.0, 0.1679], ["N", 0.1667, 0.3333, 0.1679], ["N", 0.3333, 0.6667, 0.1679], ["N", 0.3333, 0.1667, 0.1679], ["N", 0.5, 0.5, 0.1679], ["N", 0.6667, 0.8333, 0.1679], ["N", 0.5, 0.0, 0.1679], ["N", 0.6667, 0.3333, 0.1679], ["N", 0.8333, 0.6667, 0.1679], ["N", 0.8333, 0.1667, 0.1679], ["Ga", 0.0, 0.5, 0.2068], ["Ga", 0.1667, 0.8333, 0.2068], ["Ga", 0.0, 0.0, 0.2068], ["Ga", 0.1667, 0.3333, 0.2068], ["Ga", 0.3333, 0.6667, 0.2068], ["Ga", 0.3333, 0.1667, 0.2068], ["Ga", 0.5, 0.5, 0.2068], ["Ga", 0.6667, 0.8333, 0.2068], ["Ga", 0.5, 0.0, 0.2068], ["Ga", 0.6667, 0.3333, 0.2068], ["Ga", 0.8333, 0.6667, 0.2068], ["Ga", 0.8333, 0.1667, 0.2068], ["N", 0.1667, 0.6667, 0.2196], ["N", 0.3333, 1.0, 0.2196], ["N", 0.1667, 0.1667, 0.2196], ["N", 0.3333, 0.5, 0.2196], ["N", 0.5, 0.8333, 0.2196], ["N", 0.5, 0.3333, 0.2196], ["N", 0.6667, 0.6667, 0.2196], ["N", 0.8333, 1.0, 0.2196], ["N", 0.6667, 0.1667, 0.2196], ["N", 0.8333, 0.5, 0.2196], ["N", 0.0, 0.8333, 0.2196], ["N", 1.0, 0.3333, 0.2196], ["H", 0.3333, 1.0, 0.2399], ["H", 0.1667, 0.1667, 0.2399], ["H", 0.3333, 0.5, 0.2399], ["H", 0.5, 0.8333, 0.2399], ["H", 0.6667, 0.6667, 0.2399], ["H", 0.6667, 0.1667, 0.2399], ["H", 0.8333, 0.5, 0.2399], ["H", 0.0, 0.8333, 0.2399], ["H", 1.0, 0.3333, 0.2399], ["B", 0.8064, 0.0213, 0.9521], ["O", 0.9636, 0.2659, 0.8462], ["O", 0.1684, 0.8768, 0.9639], ["O", 0.0892, 0.1599, 0.862], ["Ca", 0.1521, 0.8736, 0.7519], ["B", 0.9327, 0.8284, 0.606], ["O", 0.3295, 0.2098, 0.8556], ["O", 0.8055, 0.2316, 0.9011], ["B", 0.315, 0.2516, 0.8001], ["O", 0.8532, 0.6393, 0.9627], ["B", 0.0673, 0.2387, 0.8431], ["O", 0.7189, 0.5454, 0.7514], ["B", 0.1872, 0.1054, 0.8606], ["O", 0.7967, 0.6282, 0.899], ["O", 0.4742, 0.2457, 0.689], ["O", 0.4297, 0.3377, 0.8156], ["Ca", 0.3962, 0.7848, 0.8602], ["O", 0.2325, 0.537, 0.663], ["O", 0.0065, 0.4511, 0.5943], ["O", 0.017, 0.9795, 0.9647], ["B", 0.9259, 0.3247, 0.6076], ["Ca", 0.5027, 0.4951, 0.7624], ["B", 0.8768, 0.9143, 0.736], ["B", 0.844, 0.5272, 0.9], ["Ca", 0.6574, 0.9561, 0.6923], ["O", 0.2653, 0.6102, 0.7091], ["O", 0.167, 0.2657, 0.6094], ["O", 0.9335, 0.9103, 0.8907], ["O", 0.5559, 0.3838, 0.9412], ["O", 0.5013, 0.7112, 0.6931], ["O", 0.3591, 0.1932, 0.9618], ["O", 0.4646, 0.9379, 0.9623], ["O", 0.1293, 0.8749, 0.7991], ["O", 0.572, 0.5839, 0.8908], ["O", 0.696, 0.6617, 0.6558], ["B", 0.3407, 0.8854, 0.6057], ["O", 0.652, 0.3122, 0.6561], ["O", 0.6162, 0.8841, 0.8868], ["B", 0.618, 0.2997, 0.942], ["O", 0.8484, 0.1459, 0.966], ["Ca", 0.3493, 0.0136, 0.926], ["O", 0.16, 0.283, 0.8216], ["O", 0.2091, 0.8271, 0.5947], ["O", 0.1011, 0.6273, 0.6807], ["O", 0.8001, 0.9221, 0.6601], ["O", 0.0933, 0.6704, 0.7784], ["B", 0.522, 0.8763, 0.9049], ["O", 0.8671, 0.2147, 0.6911], ["O", 0.447, 0.6386, 0.7889], ["Ca", 0.6899, 0.5065, 0.6231], ["Ca", 0.2478, 0.615, 0.7581], ["B", 0.5352, 0.3134, 0.6637], ["O", 0.1334, 0.9887, 0.8398], ["O", 0.9132, 0.3162, 0.6342], ["O", 0.4146, 0.8997, 0.899], ["O", 0.1363, 0.4343, 0.7897], ["O", 0.816, 0.4932, 0.7106], ["B", 0.9032, 0.5583, 0.9523], ["O", 0.3794, 0.6874, 0.9654], ["O", 0.536, 0.0145, 0.7212], ["Ca", 0.957, 0.0943, 0.6312], ["O", 0.3672, 0.8632, 0.7567], ["B", 0.699, 0.6057, 0.8787], ["O", 0.9892, 0.6554, 0.8212], ["O", 0.2541, 0.1113, 0.7993], ["O", 0.9295, 0.6051, 0.6404], ["Ca", 0.443, 0.5507, 0.6595], ["O", 0.0609, 0.1878, 0.671], ["B", 0.4354, 0.3302, 0.9545], ["B", 0.4537, 0.8141, 0.953], ["B", 0.4978, 0.6937, 0.6031], ["O", 0.7282, 0.6316, 0.8537], ["O", 0.1337, 0.5138, 0.9032], ["B", 0.9734, 0.7362, 0.6488], ["O", 0.5117, 0.5619, 0.5984], ["O", 0.5752, 0.965, 0.6493], ["O", 0.5991, 0.2153, 0.9203], ["B", 0.395, 0.3315, 0.8424], ["Ca", 0.0199, 0.4714, 0.8232], ["O", 0.8562, 0.1929, 0.5947], ["B", 0.1717, 0.9926, 0.8138], ["Ca", 0.6445, 0.1623, 0.6239], ["O", 0.3325, 0.1832, 0.5955], ["O", 0.6821, 0.2961, 0.9644], ["O", 0.0296, 0.7913, 0.6732], ["O", 0.9841, 0.5141, 0.9657], ["Ca", 0.7326, 0.7929, 0.9196], ["O", 0.6725, 0.3364, 0.5963], ["O", 0.8748, 0.5019, 0.9272], ["Ca", 0.1487, 0.6074, 0.6274], ["B", 0.2784, 0.4262, 0.9509], ["B", 0.2575, 0.5132, 0.9038], ["O", 0.7251, 0.8883, 0.9642], ["O", 0.3975, 0.429, 0.9635], ["B", 0.0855, 0.9232, 0.9524], ["B", 0.1842, 0.3519, 0.7969], ["B", 0.255, 0.2286, 0.6046], ["O", 0.4631, 0.99, 0.5945], ["O", 0.1636, 0.8144, 0.7121], ["B", 0.0923, 0.5721, 0.8811], ["O", 0.5101, 0.829, 0.8224], ["O", 0.8559, 0.7015, 0.5939], ["B", 0.7494, 0.7922, 0.6578], ["B", 0.2054, 0.5923, 0.6843], ["O", 0.0963, 0.9237, 0.925], ["O", 0.2891, 0.4506, 0.9243], ["O", 0.1685, 0.6153, 0.8589], ["B", 0.7699, 0.5213, 0.7311], ["O", 0.476, 0.3723, 0.65], ["Ca", 0.8724, 0.419, 0.6731], ["O", 0.1846, 0.0401, 0.8863], ["O", 0.4408, 0.2892, 0.7368], ["B", 0.7167, 0.2788, 0.9015], ["O", 0.1589, 0.3744, 0.9646], ["O", 0.3569, 0.6613, 0.5935], ["O", 0.3545, 0.5707, 0.884], ["O", 0.9634, 0.8941, 0.7486], ["O", 0.62, 0.8162, 0.5929], ["O", 0.8418, 0.0288, 0.9267], ["O", 0.9707, 0.8391, 0.6322], ["B", 0.4838, 0.7365, 0.8052], ["B", 0.453, 0.5313, 0.8765], ["O", 0.735, 0.3962, 0.889], ["B", 0.1, 0.7491, 0.6904], ["O", 0.5177, 0.8129, 0.9294], ["B", 0.4085, 0.6412, 0.7124], ["B", 0.9683, 0.2025, 0.6825], ["O", 0.791, 0.9369, 0.7239], ["B", 0.0649, 0.7246, 0.7998], ["Ca", 0.8504, 0.0755, 0.8811], ["Ca", 0.9525, 0.3326, 0.9361], ["B", 0.4817, 0.8472, 0.6379], ["Ca", 0.9561, 0.756, 0.8563], ["B", 0.0622, 0.961, 0.9003], ["O", 0.3488, 0.8343, 0.6304], ["O", 0.2746, 0.3223, 0.7821], ["O", 0.4257, 0.4553, 0.8543], ["O", 0.9729, 0.9578, 0.5946], ["O", 0.9765, 0.5853, 0.884], ["O", 0.4255, 0.594, 0.736], ["B", 0.4532, 0.9382, 0.7388], ["O", 0.495, 0.7304, 0.6322], ["B", 0.4585, 0.2675, 0.7133]]}, "definitions": "The barrier for holes is the channel's valence edge less the insulator's, and that for electrons is the insulator's conduction edge less the channel's. By our own rule, the glass's valence edge passes over one filled level for every 20 anions, which in oxides usually puts it 0.2 to 0.7 eV under the highest, and with nitrogen can put it further. Its conduction edge passes over up to as many empty levels that are spread over fewer than ten atoms.", "run_times": ["r²SCAN and HSE06 on the channel's crystal (4 atoms): 11 s on 16 vCPUs (Intel Xeon).", "melt, quench and vibrations of the glass with PET-MAD, 6 runs (127 atoms): 3,410 to 4,682 s each on 4 vCPUs (AMD EPYC).", "r²SCAN relaxation of the glass in the DFT code, 6 runs (127 atoms): 253 to 1,077 s each on 16 vCPUs (AMD EPYC, Intel Xeon).", "levels of the glass in the DFT code, once with HSE06 and twice with dielectric-dependent PBE0, 6 runs (127 atoms): 277 to 637 s each on 16 vCPUs (AMD EPYC, Intel Xeon).", "melt and quench of the insulator on the channel with PET-MAD, 10 runs (311 atoms): 956 to 3,292 s each on 16 vCPUs (AMD EPYC, Intel Xeon).", "r²SCAN relaxation of the stack in the DFT code, 10 runs (401 atoms): 526 to 1,733 s each on 16 vCPUs (AMD EPYC, Intel Xeon)."]}